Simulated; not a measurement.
{"formula": "Au2RhIn", "space_group": "P4/mmm", "property": "Bader charges", "method": {"name": "r²SCAN, with Bader's analysis of the density", "program": "our DFT code", "known_error": "In our tests on over 100 crystals, our DFT code's and VASP's mean charges of an element differed by 0.01 e in the median, and by about 0.3 e at most, in perchlorates, where our DFT code's match a calculation with all the electrons."}, "notes": ["A Bader charge is not an oxidation state: in a salt it's usually smaller, and in an alloy it also counts how the atoms share the space.", "Our own script averages the atoms' charges, and gives any maximum of the density on a bond between two like atoms of a non-metal or metalloid to those atoms.", "Electrons between the atoms, as in an electride, count as an atom's unless the density has a maximum there.", "The values leave out spin–orbit coupling."], "structure": {"cell": {"a": 3.987, "c": 4.281}, "sites": [["Au", "2e", 0, 0.5, 0.5], ["Rh", "1a", 0, 0, 0], ["In", "1c", 0.5, 0.5, 0]], "relaxed_in": "r²SCAN", "starting_structure": "a calculated one from the Alexandria database"}, "values": {"mean_charges_e": {"Au": -0.35, "Rh": -0.22, "In": 0.92}, "mean_basin_volumes_Å3": {"Au": 18.4, "Rh": 16.8, "In": 14.5}}, "ground_state": {"method": "r²SCAN", "program": "our DFT code", "energy_above_hull_meV_per_atom": 17, "magnetic_order": "none"}, "run_times": {"this_property": ["Our DFT code, r²SCAN single point with Bader charges (4 atoms, 3,136 k-points): 18 s on 4 vCPUs (AMD EPYC)."]}}